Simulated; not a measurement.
{"property": "adsorption energy", "adsorbate": "NF2", "adsorbate_name": "nitrogen difluoride", "adsorbate_formula": "F2N", "surface": "α-cristobalite SiO₂(101) with 4.9 single silanols per nm²", "series": ["Adsorption of NF2 on the metals, nitrides and oxides that meet in selective deposition, changing the surface"], "definition": "The energy of the slab with one adsorbate, less those of the relaxed clean slab and the free adsorbate, so that a negative one means binding. It has no zero-point, thermal or spin–orbit term.", "method": "Plane-wave PAW DFT, with a dipole correction and Gaussian smearing of 0.01 eV, extrapolated to none. r²SCAN+rVV10 relaxed the slabs at a cutoff of 570 eV with the Γ point. rev-vdW-DF2, RPBE-D3, HSE06-D3 and ωB97M-V are self-consistent single points on those structures, at 510 eV (570 for ωB97M-V). D3 is the dftd3 library's, with zero damping for RPBE and Becke–Johnson damping for HSE06. The free adsorbate is in a box, at Γ. The DFT code's cutoffs are the middle of a smooth edge, and its single points have its search for lower electronic states. Its runs with the adsorbate are spin-polarised, with the total moment held.", "slab": "The slab was cut from the bulk crystal, with two sheets of tetrahedra. Its lowest layers are held at the bulk's places, and their cut bonds are capped with H. Its top was annealed with the learned potential PET-MAD-S 1.6, and r²SCAN+rVV10 then chose among several forms. Its cell has 64 O, 32 Si and 16 H, and one adsorbate on one side, which is 0.61 per nm².", "search": "The learned potential PET-MAD with D3 proposed poses from 80 starts and 24 further moves, and a second search proposed other sites for a product. DFT took a few steps in 14 trials, and went on to relax 7. The search was for the whole molecule, and didn't look for its reactions, whose products may lie much lower. Starts were put in contact, so a barrier may lie between the gas and a structure here.", "known_errors": "Against 14 measured energies of small molecules on hydroxylated silica, r²SCAN+rVV10 failed our check. It missed them by 0.51 eV on average (95% of their mean), mostly binding too strongly, and changes between like cases by 0.30 eV (326%). The other methods' errors in the energies were 83% in rev-vdW-DF2, 78% in RPBE-D3, 101% in HSE06-D3 and 93% in ωB97M-V. All but one of those cases set a powder against the best site of a small patch of glass, which has deep hollows and strained Si. They leave out additions across a Si–O bond, by a rule made after the first results. On quartz, the one crystal, r²SCAN+rVV10's error was 5%. None of those adsorbates had F. In 76 adsorptions of molecules on silicon and, less often, its oxide and nitride, mostly weak ones, the mean differences from our values corrected to CCSD(T) were 8% (0.05 eV) for r²SCAN+rVV10, 10% for rev-vdW-DF2, 12% for ωB97M-V, 15% for RPBE-D3 and 17% for HSE06-D3. In 70 random cases, two searches that were at least as thorough as this one differed by over 0.05 eV in five (by up to 1.2 eV, or about 50%), and in a sixth only one of them found a minimum with the molecule whole. So a lower structure is missed in a few per cent or more. In 25 cases, 1.3 to 2 times the area moved the energy by 0.02 eV on average (1%), and 0.19 at most. In 27 cases on nine crystalline faces, a slab half as thick again moved it by 0.01 eV on average (1%) and 0.08 at most, but on rutile TiO₂(110) the thickness moved it by up to 0.3 eV (12%).", "adsorption_energy_eV": {"r²SCAN+rVV10": -0.2, "rev-vdW-DF2": -0.13, "RPBE-D3": -0.09, "HSE06-D3": -0.12, "ωB97M-V": -0.17}, "agreement": "The 5 functionals agree on the sign. They span 0.11 eV, or 55% of r²SCAN+rVV10's value.", "lower_product_from_another_start": {"about": "So in r²SCAN+rVV10 the whole adsorbate is at best metastable. The barrier to this wasn't calculated and may be high, and other products may lie lower.", "binding": "It is split into FHNO (with OH from the slab, with no bond to the surface) and F (bonded to the surface's Si). Within the adsorbate 1 F–N bond opened. Within the slab 1 Si–O bond opened.", "energy_from_the_same_zero_eV": {"r²SCAN+rVV10": -1.47, "rev-vdW-DF2": -1.44, "RPBE-D3": -1.31, "HSE06-D3": -1.39, "ωB97M-V": -1.36}}, "in_r²SCAN+rVV10": {"geometry": {"about": "A bond here is a distance within 0.4 Å of the sum of two covalent radii, or 0.3 Å with H.", "binding": "No atom of it is within bonding distance of the surface. It accepts 1 hydrogen bond.", "hydrogen_bonds_ang": [{"surface O–H···F": 2.17}], "height_of_its_lowest_F_over_the_outermost_O_ang": 0.91, "its_most_changed_bonds_free_and_adsorbed_ang": {"F–N": [[1.355, 1.371], [1.355, 1.347]]}, "largest_move_in_the_slab_but_for_H_ang": {"O": 0.12}, "shortest_distance_to_its_periodic_images_ang": 11.33}, "parts_of_the_energy_eV": {"straining_the_slab": 0.01, "straining_the_adsorbate": 0.0, "joining_the_two_in_those_shapes": -0.21}, "rVV10's_term_within_the_whole_eV": -0.12, "bader_charges_e": {"net_on_the_adsorbate's_atoms": -0.01, "at_its_closest_bonds_before_and_after": {"surface H (which had bonds to 1 O)": [0.62, 0.63], "adsorbate F (which had bonds to 1 N)": [-0.31, -0.33]}}, "dipole_of_the_free_adsorbate_debye": 0.07, "shift_of_the_vacuum_level_on_adsorption_eV": -0.06, "moments_muB": {"free_adsorbate": 1.0, "clean_slab": 0.0, "slab_with_the_adsorbate": 1.0, "of_which_on_the_adsorbate_by_hirshfeld": 0.99}, "vibrations": {"about": "Harmonic and unscaled. The slab is fixed. Modes against the surface are rough, and those under 100 cm⁻¹ aren't listed.", "free_per_cm": [1096, 919, 574], "adsorbed_per_cm": [1085, 891, 571], "change_of_zero_point_energy_on_adsorption_eV": 0.02}, "other_relaxed_structures": [{"binding": "No atom of it is within bonding distance of the surface, and it has no ordinary hydrogen bond.", "energy_from_the_same_zero_eV": -0.19}], "structure": {"about": "In Å, from the slab's nearest atom, with z along the outward normal.", "cell_ang": [[12.857, 0.0, 0.0], [-2.052, 12.692, 0.0], [0.0, 0.0, 25.0]], "adsorbate": ["N 2.96 -0.02 0.96", "F 1.73 -0.58 1.18", "F 2.66 1.20 0.48"], "nearest_atoms_of_the_slab": ["H 0.00 0.00 0.00", "H 0.85 -2.89 -0.37", "O 1.04 2.33 -1.74", "O 3.18 -2.70 -0.45", "O -0.60 0.65 -0.39", "O 3.57 2.46 -2.40", "O 4.77 -0.91 -1.74", "O 2.19 -1.04 -2.17", "Si 3.51 -1.92 -1.84", "O -0.06 -2.90 -0.69", "Si -0.23 1.32 -1.82", "Si 2.11 3.08 -2.68", "O 5.37 3.50 -0.72", "H 3.51 -3.60 -0.36"]}}, "orbital_levels_from_the_vacuum_eV": {"about": "A thin slab's edges differ from a thick crystal's, and may be those of either face. An empty level within 1.2 eV of the vacuum is left out.", "r²SCAN+rVV10": {"clean_slab_over_the_whole_zone": {"highest_filled": -8.31, "lowest_empty": -1.59}, "free_adsorbate": {"highest_filled": -7.38, "lowest_empty": -3.94}, "with_the_adsorbate_on_the_mesh": {"highest_filled": -7.65, "lowest_empty": -4.23, "shares_of_those_on_the_adsorbate": [0.98, 0.98]}}, "HSE06": {"clean_slab_over_the_whole_zone": {"highest_filled": -9.17, "lowest_empty": -1.4}, "free_adsorbate": {"highest_filled": -8.55, "lowest_empty": -3.52}, "with_the_adsorbate_on_the_mesh": {"highest_filled": -8.78, "lowest_empty": -3.75, "shares_of_those_on_the_adsorbate": [0.97, 0.98]}}}, "runs_below": "They are those on the slab with its adsorbate, and any that ran out of memory. The references' had like inputs, and are left out with their warnings. The first steps were stopped after six on purpose, which the DFT code can call a failure.", "run_times": ["search for poses with the learned potential PET-MAD-S 1.6.0 and D3 (115 atoms): 995 s on 16 vCPUs (AMD EPYC).", "r²SCAN+rVV10 first steps from several poses in the DFT code, 4 runs (115 atoms): 315 to 581 s each on 8 vCPUs (AMD EPYC).", "r²SCAN+rVV10 relaxation, 7 runs (115 atoms): 58 to 542 s each on 8 vCPUs (AMD EPYC, Intel Xeon).", "relaxations with a learned potential, and not DFT (115 atoms): 10 s on one shared H100.", "r²SCAN+rVV10 forces at displaced structures, for vibrations, in the DFT code (115 atoms): 1,046 s on 8 vCPUs (AMD EPYC).", "r²SCAN+rVV10 single point, 4 runs (115 atoms): 165 to 268 s each on 8 vCPUs (AMD EPYC, Intel Xeon).", "rev-vdW-DF2 and RPBE single points, 2 runs (115 atoms): 158 to 217 s each on 8 vCPUs (AMD EPYC).", "HSE06 single point, 2 runs (115 atoms): 20 to 22 s each on one H200.", "ωB97M-V single point, 2 runs (115 atoms): 48 to 57 s each on one H200."]}